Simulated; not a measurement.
{"fragment": "C", "formula": "C", "face": "RuAl(110)", "about": "Part of a network of reactions for the thermal atomic layer deposition of RuAl on itself. The slab was cut from the crystal at rev-vdW-DF2's lattice (a = 2.993 Å), and is 6.3 Å thick, with its lowest 50% of atoms held and Al and Ru outermost. In rev-vdW-DF2 its surface energy is 42% above that of the lowest face that was tried, (100), at chemical potentials midway between those of the film's equilibria with its two neighbouring solids. In rev-vdW-DF2's tests of this slab with Cl, CO and an adatom, a finer k-mesh than the energies' moved an energy of adsorption by up to 0.007 eV (0.4%), a wider cell (where the site was the same) by 0.01 eV (0.6%), and more held layers by 0.05 eV (2.7%), where the percentages are of those energies' mean size. The clean slab has no moment in rev-vdW-DF2, but r²SCAN+rVV10 has a magnetic state that is 1 meV an atom lower, which isn't used.", "method": "Plane-wave PAW DFT. rev-vdW-DF2 made the structures and vibrations, from starts that learned potentials proposed, and r²SCAN+rVV10, optB88-vdW and RPBE are single points on those structures. optB88-vdW is close kin to rev-vdW-DF2, so their agreement shows little, and RPBE has no dispersion, so it binds large fragments too weakly. A star marks what is adsorbed. Each fragment is alone in its cell on a clean face, where a film that grows is crowded and rough. Energies are electronic, with no zero-point energy unless they say so. The slab is Al32Ru32, with its lowest 32 atoms held, in a cell of 1.01 nm² by 20 Å, with a dipole correction. Its k-mesh is 2×2 shifted for structures and 3×3 for energies, which are extrapolated from a Gaussian smearing of 0.2 eV. Each energy had a search for lower electronic states. rev-vdW-DF2's also tested for a magnet, and the other methods have spin only where it found one. Free molecules and solids were relaxed in rev-vdW-DF2 too, in cells and meshes of their own, and each method has one cutoff for them and the slab. Atoms count as bonded within 1.22 times the sum of their covalent radii plus 0.1 Å, and hollows of different stacking aren't told apart. Wavenumbers are with the slab held still, so by the reduced mass the stretch of a bond to one of its atoms is too low, by up to about half where that atom is much the lighter.", "search": "The learned potential PET-MAD relaxed 32 starts, which were made by docking it at random sites. Another learned potential relaxed 48 more starts. DFT relaxed 2 of the proposed structures.", "known_errors": ["Against 9 binding energies of H, O and small molecules on Ru, Rh and Ir, derived from measurements, the mean absolute error was 0.33 eV (29% of the mean size) in rev-vdW-DF2, 0.49 (43%) in r²SCAN+rVV10, 0.33 (29%) in optB88-vdW and 0.29 (25%) in RPBE. In rev-vdW-DF2, all of them were too strong. RPBE's error is mostly that of NH₃ and two alkanes, which it binds too weakly or not at all. In rev-vdW-DF2, 7 differences between them of over 0.2 eV (0.61 on average) were 25% off, and 100% had the right sign. So rev-vdW-DF2 missed our pass mark (0.2 eV and 25%, with differences under 50% off and 85% right in sign). Trends between faces are barely tested. No measured case had a halogen, a precursor or a large ligand, or was on Mo or a compound.", "A random 75 early fragments were searched again, about three times as hard and from another seed. In rev-vdW-DF2 that found a state over 0.1 eV lower (3% of a mean formation energy) in 6 of them, by at most 0.8 eV. The larger ones among them had had about 50 to 65 starts on PET-MAD, where later ones have 112."], "formation_energy_eV": {"reaction": "CH4(g) → C* + 2 H2(g)", "rev-vdW-DF2": 1.25, "r²SCAN+rVV10": 1.28, "optB88-vdW": 1.3, "RPBE": 1.55, "range": "0.30 eV, 22% of their mean size (0.05 eV without RPBE)", "signs": "agree"}, "in_rev-vdW-DF2": {"bonded": "C to 2 Al and 2 Ru", "bonds_to_the_slab_Å": {"C1–Ru(s)": [1.85, 1.85], "C1–Al(s)": [2.43, 2.43]}, "bader_charge_e": -0.84, "work_function_eV": {"clean": 4.91, "with_it": 5.09}, "d_band_centre_of_the_bonded_atoms_when_clean_eV": -0.83, "largest_move_of_a_slab_atom_Å": 0.07, "wavenumbers_cm-1": "105 609 619", "poses_and_their_eV_above_it_on_the_structures_mesh": [["C to 2 Al and 2 Ru", 0.0], ["C to 2 Al and 3 Ru", 0.37]], "structure_Å": "C1 0.00 0.00 1.11; Al(s) -1.78 1.25 0.02; Al(s) 1.77 -1.25 0.02; Ru(s) 0.87 1.23 0.03; Ru(s) -0.87 -1.23 0.03"}, "run_times": ["a search for a fragment's poses with the learned potential PET-MAD (65 atoms): 72 s on 16 vCPUs (Intel Xeon).", "relaxations with a learned potential, and not DFT (65 atoms): 7 s on one shared H100.", "rev-vdW-DF2 relaxation of a slab, 3 runs (64 to 65 atoms): 22 to 28 s each on 16 vCPUs (AMD EPYC).", "rev-vdW-DF2 single point on a slab, with a search for lower electronic states, 3 runs (64 to 65 atoms): 14 to 381 s each on 16 vCPUs (AMD EPYC, Intel Xeon).", "r²SCAN+rVV10 single point on a slab, with a search for lower electronic states, 2 runs (64 to 65 atoms): 81 to 145 s each on 16 vCPUs (AMD EPYC, Intel Xeon).", "optB88-vdW single point on a slab, with a search for lower electronic states, 2 runs (64 to 65 atoms): 31 to 49 s each on 16 vCPUs (Intel Xeon).", "RPBE single point on a slab, with a search for lower electronic states, 2 runs (64 to 65 atoms): 39 to 48 s each on 16 vCPUs (Intel Xeon).", "rev-vdW-DF2 force constants of an adsorbate by finite differences in the DFT code (65 atoms): 74 s on 16 vCPUs (AMD EPYC)."]}